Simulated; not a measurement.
{"formula": "CaFe2Si4O12", "space_group": "C2", "property": "surface energy and band edges", "of": {"face": "(1 0 0)", "terminations": ["O, with 3 O at 0.11 Å beneath it as cut", "2 O, with CaFe2 at 1.06 Å beneath it as cut"]}, "method": {"name": "r²SCAN+U (U = 2.5 eV on Fe) on a slab", "program": "dft"}, "notes": ["The cut parts a slightly buckled plane of atoms, and a face that ends in the whole plane can have very different values.", "The slab's two sides differ, so its energy and stress are their means, and any pair of numbers is in the order of the terminations.", "With a U, the d or f electrons at a face may have several states, and no other was sought.", "The slab is bare and stoichiometric. A learned potential (PET-OMat) chose its cut.", "The remaining notes are on the crystal's structure and ground state.", "In our tests on oxides, the gap in r²SCAN with a U missed measured ones by 0.5 eV on average, and was about as often too wide as too narrow.", "r²SCAN+U can choose the wrong magnetic order, or give one to a crystal that really has none."], "caution": "Some of these results are doubtful; see the notes after them.", "structure": {"cell": {"a": 9.658, "b": 8.837, "c": 5.289, "beta": 107.18}, "sites": [["Ca", "2a", 0, -0.001, 0], ["Fe", "2a", 0, 0.5827, 0], ["Fe", "2b", 0, 0.7873, 0.5], ["Si", "4c", 0.2086, 0.2862, 0.0128], ["Si", "4c", 0.2093, 0.1079, 0.5212], ["O", "4c", 0.1142, 0.7794, 0.8913], ["O", "4c", 0.1155, 0.6247, 0.3808], ["O", "4c", 0.1357, 0.9442, 0.4399], ["O", "4c", 0.1453, 0.1783, 0.7508], ["O", "4c", 0.149, 0.4541, 0.9584], ["O", "4c", 0.1499, 0.2014, 0.2384]], "relaxed_in": "r²SCAN+U (U = 2.5 eV on Fe)", "starting_structure": "a calculated one from the Materials Project", "slab": {"atoms": 114, "thickness_A": 27.7, "surface_cell": {"a": 5.29, "b": 8.84, "gamma": 90.0}}}, "values": {"mean_surface_energy_J_per_m2": null, "ionisation_energy_eV": null, "electron_affinity_eV": null}, "ground_state": {"method": "r²SCAN+U", "program": "dft", "energy_above_hull_meV_per_atom": 21, "magnetic_order": "antiferromagnetic"}, "notes_on_the_results": {"notes": ["As cut, the slab has an electric field inside, from a polar cut or from charge that passes between its sides, and it wasn't relaxed. Another termination of this face needn't have one. Such a field tilts a slab's levels, and makes its energy depend on its thickness. So its figures are unreliable, and none is given as a value.", "The cut breaks 6.4 Ca–O (2.36 to 2.70 Å), 4.3 Fe–O (1.90 to 2.00 Å) and 4.3 Si–O (1.62 to 1.64 Å) bonds per nm², for the two new faces together."], "on_the_method": {"known_error": "None applies, since it gives no value."}}, "run_times": {"this_property": ["The learned potential PET-OMat, first guess at the structure, which DFT may not use (38 atoms): 11 s on 4 vCPUs (AMD EPYC).", "The learned potential PET-OMat, screening and relaxations of candidate slabs, 7 runs: from 10 s (at most 96 atoms) to 26 min (at most 200 atoms, 11 faces) on 16 vCPUs (AMD EPYC), summing to 44 min.", "r²SCAN+U single point, 28 runs (spin-polarised): from 13 s (38 atoms, 32 k-points) to 13 min (190 atoms, 9 k-points, cell with vacuum) on 16 vCPUs, summing to 1.9 h.", "r²SCAN+U single point, 4 runs (spin-polarised, cell with vacuum): from 8.2 min (114 atoms, 77 k-points) to 67 min (190 atoms, 36 k-points) on 32 vCPUs, summing to 2.0 h.", "r²SCAN+U relaxation in a fixed cell, 7 runs (spin-polarised, cell with vacuum): from 2.7 min (114 atoms, 4 k-points, 7 steps) to 28 min (190 atoms, 9 k-points, 8 steps) on 16 vCPUs, summing to 86 min.", "r²SCAN+U single point with band energies, 4 runs (spin-polarised): from 17 s (38 atoms, 20 k-points, bands at 1 k-point) to 18 min (190 atoms, 9 k-points, bands at 14 k-points, cell with vacuum) on 16 vCPUs, summing to 36 min.", "HSE06 single point with band energies (38 atoms, 20 k-points, bands at 4 k-points, spin-polarised): 56 s on 16 vCPUs (AMD EPYC).", "HSE06 single point, 3 runs (spin-polarised, cell with vacuum): from 9.4 min (114 atoms, 4 k-points) to 22 min (76 atoms, 8 k-points) on 16 vCPUs (Intel Xeon), summing to 51 min.", "Together these used 154 vCPU-hours.", "These runs were for 7 cuts of its faces together."]}}